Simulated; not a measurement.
{"formula": "Sc3PdSe", "space_group": "Cmcm", "property": "plasma frequency and Fermi velocity", "method": {"name": "r²SCAN", "program": "The DFT code and BoltzTraP2 26.3.1", "known_error": "In our tests on 28 metals, its plasma frequencies missed the measured ones by 13% in the median and were mostly too high, most of all in the magnets Fe and FeSn, at 1.7 and 2.6 times the measured."}, "notes": ["BoltzTraP2 interpolated the bands from 484 irreducible k-points. The sums over the Fermi surface are at 300 K, without spin–orbit coupling. The plasma frequency is Drude's, unscreened. All electrons are taken to have one mean free path λ, which isn't calculated. Correlations that make electrons heavier are left out."], "values": {"plasma_frequency_eV": 2.51, "rms_fermi_velocity_1e5_m_per_s": 3.0, "resistivity_times_mean_free_path_1e-16_ohm_m2": 24.3, "lowest_plasma_frequency_eV": 1.79, "highest_plasma_frequency_eV": 3.52, "resistivity_times_mean_free_path_along_best_axis_1e-16_ohm_m2": 13.1, "resistivity_times_mean_free_path_along_worst_axis_1e-16_ohm_m2": 43.2}, "structure": {"cell": {"a": 3.597, "b": 11.993, "c": 9.863}, "sites": [["Sc", "4c", 0, 0.078, 0.25], ["Sc", "8f", 0, 0.347, 0.0804], ["Pd", "4c", 0, 0.745, 0.25], ["Se", "4a", 0, 0, 0]], "relaxed_in": "r²SCAN", "starting_structure": "a calculated one from the Open Quantum Materials Database"}, "ground_state": {"method": "r²SCAN", "program": "dft", "energy_above_hull_meV_per_atom": 84, "magnetic_order": "none"}, "notes_on_the_results": {"notes": ["The plasma frequency is 3.52 eV along a, 1.82 along c and 1.79 along b, with a root mean square of 2.51. On their own k-mesh, these sums have 0.57 states per eV and atom at the Fermi level.", "The resistivity times λ is 13.1 × 10⁻¹⁶ Ω m² along a, 42.4 along b and 43.2 along c, with a harmonic mean of 24.3."]}, "run_times": {"this_property": ["r²SCAN single point with band energies, 5 runs (10 atoms, 288 k-points): from 10 s (bands at 88 k-points) to 35 s (bands at 320 k-points) on 16 vCPUs, summing to 88 s.", "BoltzTraP2, band interpolation and Boltzmann transport, 3 runs (10 atoms, 8 bands): from 3 s (88 irreducible k-points) to 4 s (484 irreducible k-points) on 4 vCPUs (AMD EPYC), summing to 10 s.", "Together these used 24 vCPU-minutes."]}}